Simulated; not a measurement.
{"material": "amorphous Al₈₅Ge₁₀La₅ oxide", "family": "optical oxide films and glasses", "design": {"base": "Al", "second": "La", "second_percent": 5, "third": "Ge", "third_percent": 10, "fourth": null, "fourth_percent": 0}, "nominal_atomic_percent": {"Al": 33.33, "Ge": 3.92, "La": 1.96, "O": 60.78}, "method": "One cell of this glass, which learned potentials quenched from the melt and DFT then relaxed. One cell's values scatter about the glass's. Springs kept the hot anions from pairing. So fast a quench leaves more disorder than a real glass has, and the composition may really crystallise or unmix. VASP then calculated the cells in r²SCAN+rVV10 at one k-point, without spin. A cell counts as relaxed if no force is over 0.15 eV/Å. A learned potential proposes how the ions follow a strain or a field, and directions in which it slides are pinned. That can leave one cell's modulus a fifth too high. The moduli are Voigt's averages, an upper bound. Neighbours are counted within 1.32 times the cation's usual distance to its three nearest anions, and their means are over the cations. The mean bond length averages each kind of bond's median. The formation energy is from the elements' crystals and molecules, whose runs had their own cutoff and k-meshes, with no correction. ε∞ and the Born charges are plain r²SCAN's. The spectrum is VASP's r²SCAN+U, with a U of 3 eV on La's 4f shell, in Dudarev's form. It is of independent electrons on a 2×2×2 mesh, with the empty bands raised by HSE06's shift from r²SCAN+U's levels. Tauc's line is fitted where α is 30,000 to 200,000 per cm, and no gap is given where it ends well below the cells' lowest transitions. The index is at 633 nm, from ε∞ in a finite field, with that spectrum's dispersion.", "check_against_measurements": {"summary": "Against measurements on dense films and bulk glasses of oxides and oxynitrides, this method's mean error, and its root-mean-square error in a change, were: density 1% low and 5% (45 cases); Young's modulus 18% low and 21% (29 cases); index 1% high and 3% (34 cases); dielectric constant κ 3% low and 37% (76 cases); Tauc gap 13% low and 23% (31 cases, and 1 with no value). Over amorphous materials of all sorts, they were 1% high and 2% for 50 bond lengths, and 1% high and 13% for 53 coordination numbers. No formation energy or thermal conductivity was compared. Those cases had no U on La, so the Tauc gap and the index with it haven't been compared with measurements.", "properties": {"density": {"bar": "met", "least_change_taken_as_resolved": "12%"}, "Young's modulus": {"bar": "missed, with an error in a change of 21% (23% among films), against a bar of 11% and 64% for predicting no change", "least_change_taken_as_resolved": "26%"}, "refractive index": {"bar": "missed, with an error in a change of 4.1% among films, against a bar of 3.5% and 19% for predicting no change", "least_change_taken_as_resolved": "7%"}, "dielectric constant κ": {"bar": "missed, with an error in a change of 37% (45% among films), against a bar of 15% and 90% for predicting no change", "least_change_taken_as_resolved": "57%"}, "Tauc gap": {"bar": "missed, with an error in a change of 23%, against a bar of 9% and 39% for predicting no change", "least_change_taken_as_resolved": "26%"}, "mean bond length": {"bar": "missed, with an error in a change of 2.7% among films, against a bar of 2% and 22% for predicting no change", "least_change_taken_as_resolved": "4%"}, "mean coordination number": {"bar": "missed, with an error in a change of 13% (15% among films), against a bar of 10% and 69% for predicting no change", "least_change_taken_as_resolved": "17%"}}}, "atoms_in_the_cell": {"Al": 34, "Ge": 4, "La": 2, "O": 62}, "density_g_per_cm3": 3.567, "youngs_modulus_gpa": 143.274, "mean_coordination": 4.675, "mean_bond_length_angstrom": 1.868, "formation_energy_ev_per_atom": -3.088, "static_dielectric_constant": 10.447, "refractive_index": 1.711, "tauc_gap_ev": 5.031, "bulk_modulus_gpa": 115.573, "shear_modulus_gpa": 55.387, "electronic_dielectric_constant": 2.88, "hse06_gap_between_levels_at_gamma_ev": 5.103, "failures": [], "structure_from_the_learned_potential": {"cubic_cell_side_angstrom": 10.486, "positions_angstrom": {"Al": [[1.887, 5.867, 4.064], [6.627, 7.433, 9.67], [4.354, 2.765, 0.253], [9.401, 3.413, 6.994], [0.318, 3.039, 1.139], [1.996, 10.405, 7.491], [1.24, 0.428, 3.016], [6.805, 2.65, 8.491], [8.184, 2.725, 1.621], [9.108, 6.126, 5.213], [1.438, 2.643, 8.485], [2.061, 2.857, 5.31], [4.282, 4.597, 2.542], [9.727, 10.114, 5.163], [1.914, 4.758, 10.085], [10.078, 2.52, 4.212], [4.384, 9.771, 10.445], [4.227, 1.852, 6.591], [1.799, 8.11, 9.699], [10.34, 7.904, 3.513], [0.458, 8.361, 6.803], [2.039, 0.734, 0.117], [6.87, 0.221, 0.058], [5.633, 8.523, 2.444], [7.5, 1.272, 5.718], [2.759, 8.342, 3.019], [4.098, 6.775, 0.535], [9.349, 1.507, 9.443], [4.556, 4.573, 8.31], [5.341, 10.131, 7.482], [0.186, 6.649, 1.242], [7.72, 6.065, 2.219], [6.541, 4.771, 0.094], [7.806, 8.445, 6.847]], "Ge": [[2.015, 5.453, 6.975], [6.654, 4.24, 4.718], [7.443, 5.441, 7.698], [9.365, 8.922, 9.564]], "La": [[4.94, 1.058, 3.293], [5.302, 7.229, 5.206]], "O": [[7.676, 8.99, 10.087], [0.864, 6.672, 6.782], [8.138, 10.047, 6.084], [8.074, 5.106, 4.065], [5.975, 3.074, 10.129], [0.089, 7.753, 10.245], [3.75, 2.269, 4.938], [1.347, 4.526, 8.341], [6.307, 4.988, 6.361], [3.677, 5.757, 7.352], [5.503, 10.425, 9.223], [4.348, 2.951, 1.996], [7.421, 4.311, 1.64], [2.827, 7.345, 4.476], [9.455, 8.659, 7.831], [1.724, 0.91, 8.89], [9.329, 2.641, 0.259], [7.328, 6.399, 0.418], [5.276, 9.278, 3.968], [5.838, 0.907, 6.334], [7.721, 7.186, 5.626], [9.26, 7.053, 2.235], [7.659, 7.097, 8.246], [9.706, 3.059, 2.616], [7.652, 1.197, 9.18], [1.232, 1.839, 4.08], [10.016, 10.453, 9.982], [1.046, 1.26, 1.484], [6.0, 8.613, 7.059], [5.12, 2.976, 7.712], [4.048, 7.782, 1.977], [2.499, 6.546, 10.218], [10.191, 2.388, 8.177], [7.237, 1.27, 1.491], [8.991, 5.147, 6.749], [5.832, 5.595, 8.98], [3.573, 4.065, 9.714], [10.443, 9.769, 3.472], [2.756, 10.086, 3.04], [4.94, 7.963, 10.006], [3.678, 0.127, 7.106], [0.129, 6.133, 4.188], [7.852, 2.555, 6.898], [2.597, 9.421, 0.064], [9.043, 1.245, 4.716], [2.438, 2.453, 7.015], [2.231, 4.674, 5.379], [2.642, 5.095, 2.712], [7.825, 4.152, 8.85], [1.532, 2.957, 10.297], [6.754, 2.521, 4.423], [0.545, 4.986, 0.801], [5.657, 9.82, 1.238], [1.242, 7.638, 2.332], [0.063, 3.352, 5.661], [4.959, 5.356, 1.052], [0.73, 10.149, 6.275], [3.776, 1.089, 0.276], [9.947, 8.237, 5.263], [1.738, 8.724, 8.082], [5.225, 4.938, 3.99], [6.584, 7.19, 2.931]]}}, "structure_relaxed_by_dft": {"cubic_cell_side_angstrom": 10.487, "positions_angstrom": {"Al": [[1.883, 5.864, 4.052], [6.625, 7.439, 9.672], [4.349, 2.766, 0.247], [9.413, 3.413, 7.005], [0.325, 3.044, 1.141], [1.999, 10.403, 7.481], [1.235, 0.436, 3.015], [6.804, 2.651, 8.502], [8.191, 2.722, 1.63], [9.113, 6.115, 5.221], [1.445, 2.639, 8.48], [2.08, 2.856, 5.306], [4.282, 4.593, 2.537], [9.725, 10.121, 5.158], [1.912, 4.754, 10.078], [10.085, 2.541, 4.221], [4.379, 9.77, 10.447], [4.239, 1.856, 6.595], [1.799, 8.108, 9.694], [10.33, 7.915, 3.507], [0.452, 8.362, 6.799], [2.034, 0.739, 0.111], [6.869, 0.218, 0.064], [5.63, 8.513, 2.438], [7.507, 1.28, 5.734], [2.761, 8.345, 3.019], [4.096, 6.766, 0.53], [9.35, 1.505, 9.453], [4.556, 4.584, 8.302], [5.346, 10.134, 7.493], [0.185, 6.646, 1.239], [7.719, 6.067, 2.209], [6.553, 4.766, 0.083], [7.808, 8.448, 6.847]], "Ge": [[2.009, 5.456, 6.967], [6.653, 4.238, 4.727], [7.445, 5.448, 7.707], [9.364, 8.921, 9.567]], "La": [[4.943, 1.049, 3.282], [5.303, 7.229, 5.212]], "O": [[7.672, 8.996, 10.094], [0.848, 6.672, 6.781], [8.13, 10.046, 6.068], [8.08, 5.094, 4.075], [5.971, 3.07, 10.135], [0.09, 7.745, 10.241], [3.764, 2.263, 4.938], [1.346, 4.522, 8.334], [6.303, 4.987, 6.365], [3.677, 5.765, 7.34], [5.505, 10.424, 9.231], [4.338, 2.946, 1.992], [7.427, 4.31, 1.639], [2.823, 7.338, 4.47], [9.454, 8.675, 7.826], [1.729, 0.906, 8.881], [9.333, 2.641, 0.265], [7.327, 6.4, 0.415], [5.26, 9.268, 3.963], [5.851, 0.915, 6.36], [7.731, 7.174, 5.643], [9.26, 7.052, 2.234], [7.668, 7.109, 8.256], [9.714, 3.062, 2.619], [7.654, 1.196, 9.185], [1.236, 1.85, 4.08], [10.024, 10.455, 9.986], [1.05, 1.269, 1.484], [6.006, 8.614, 7.073], [5.123, 2.985, 7.715], [4.041, 7.781, 1.968], [2.497, 6.542, 10.211], [10.195, 2.386, 8.188], [7.252, 1.259, 1.495], [8.993, 5.139, 6.763], [5.829, 5.605, 8.98], [3.572, 4.068, 9.705], [10.43, 9.783, 3.463], [2.747, 10.087, 3.039], [4.939, 7.962, 10.012], [3.683, 0.126, 7.101], [0.129, 6.139, 4.191], [7.861, 2.561, 6.919], [2.591, 9.423, 0.057], [9.057, 1.263, 4.735], [2.452, 2.462, 7.014], [2.23, 4.674, 5.367], [2.637, 5.091, 2.699], [7.814, 4.164, 8.887], [1.53, 2.952, 10.289], [6.754, 2.513, 4.439], [0.546, 4.982, 0.792], [5.649, 9.819, 1.243], [1.237, 7.645, 2.329], [0.072, 3.362, 5.674], [4.963, 5.35, 1.052], [0.733, 10.15, 6.265], [3.771, 1.09, 0.267], [9.948, 8.245, 5.258], [1.738, 8.722, 8.075], [5.222, 4.933, 3.987], [6.575, 7.179, 2.933]]}}, "run_times": ["melt and quench on the learned potential PET-MAD-S 1.6 (with VASP's single points, to correct its pressure), 6 runs (102 atoms): 8,475 to 8,692 s each on 4 vCPUs (AMD EPYC).", "r²SCAN+rVV10 relaxation in VASP, 6 runs (102 atoms): 440 to 662 s each on 16 vCPUs (AMD EPYC).", "r²SCAN response to a field in VASP, 4 runs (102 atoms): 1,467 to 1,850 s each on 16 vCPUs (AMD EPYC).", "r²SCAN+rVV10 force constants in VASP, 4 runs (102 atoms): 734 to 1,517 s each on 16 vCPUs (AMD EPYC).", "r²SCAN+rVV10 elastic constants in VASP, 6 runs (102 atoms): 954 to 2,799 s each on 16 vCPUs (AMD EPYC).", "HSE06 levels in VASP, 4 runs (102 atoms): 139 to 332 s each on 16 vCPUs (AMD EPYC, Intel Xeon).", "r²SCAN+U levels in VASP, 4 runs (102 atoms): 134 to 223 s each on 4 vCPUs (AMD EPYC).", "r²SCAN+U optical spectrum in VASP, 4 runs (102 atoms): 396 to 501 s each on 16 vCPUs (AMD EPYC)."]}